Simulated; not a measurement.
{"formula": "C18H20Cl6N2Si2", "space_group": "P-1", "property": "effective masses", "method": {"name": "r²SCAN+rVV10 without spin–orbit coupling or phonons, as the bare bands' conductivity masses, averaged over each edge's carriers at 300 K", "program": "The DFT code and BoltzTraP2 26.3.1"}, "notes": ["A carrier's mass is the harmonic mean over directions.", "The distance to the next band is the least at one k-point, among the states within 0.1 eV of the edge.", "A density-of-states mass gives the effective density of states at 300 K, and can lie under the conductivity mass where a band isn't parabolic.", "Values are capped at 50 mₑ. A heavier mass is only rough, and the interpolation's noise can make it far too light.", "Coordinates of k are in the reciprocal axes of the conventional cell.", "The remaining notes are on the crystal's structure and ground state.", "In a crystal of molecules, the gap in r²SCAN+rVV10 was typically 35 to 45% narrower than by G₀W₀ in our tests."], "structure": {"cell": {"a": 7.775, "b": 8.193, "c": 10.504, "alpha": 75.67, "beta": 79.47, "gamma": 62.57}, "sites": [["N", "2i", 0.1335, 0.3718, 0.1516], ["H", "2i", 0.0023, 0.3581, 0.6336], ["H", "2i", 0.0507, 0.923, 0.1906], ["H", "2i", 0.0719, 0.2999, 0.7958], ["H", "2i", 0.082, 0.1039, 0.0703], ["H", "2i", 0.1569, 0.9996, 0.6172], ["H", "2i", 0.2082, 0.4787, 0.9561], ["H", "2i", 0.249, 0.972, 0.1908], ["H", "2i", 0.2504, 0.2365, 0.6629], ["H", "2i", 0.3315, 0.4742, 0.5038], ["H", "2i", 0.3461, 0.7776, 0.4655], ["Si", "2i", 0.3584, 0.3021, 0.1994], ["C", "2i", 0.0126, 0.6588, 0.7532], ["C", "2i", 0.0264, 0.8274, 0.7372], ["C", "2i", 0.0883, 0.465, 0.0217], ["C", "2i", 0.0946, 0.0356, 0.1739], ["C", "2i", 0.1115, 0.3457, 0.6928], ["C", "2i", 0.1251, 0.5273, 0.6726], ["C", "2i", 0.1489, 0.8673, 0.6331], ["C", "2i", 0.246, 0.5726, 0.5692], ["C", "2i", 0.2551, 0.7425, 0.5481], ["Cl", "2i", 0.365, 0.1637, 0.3887], ["Cl", "2i", 0.42, 0.5222, 0.1864], ["Cl", "2i", 0.4271, 0.8737, 0.9125]], "relaxed_in": "r²SCAN+rVV10", "starting_structure": "a measured one from the Crystallography Open Database"}, "values": {"electron_mass_mₑ": 3.6, "electron_masses_by_direction_mₑ": {"at 18° from the normal to the bc plane": 2.4, "at 8° from [01−1]": 3.4, "at 4° from [111]": 8.4}, "electron_density_of_states_mass_mₑ": 3.4, "effective_density_of_conduction_states_at_300_K_per_cm3": 1.6e+20, "conduction_bottom_at": "zone-boundary point k = (0.5, 0.5, 0)", "distance_to_the_next_conduction_band_eV": 0.12, "hole_mass_mₑ": "over 50", "hole_masses_by_direction_mₑ": {"at 13° from c": "over 50", "at 13° from the normal to the bc plane": "over 50", "at 15° from b": "over 50"}, "hole_density_of_states_mass_mₑ": 17, "effective_density_of_valence_states_at_300_K_per_cm3": 1.8e+21, "valence_top_at": "zone-boundary point k = (0, 0.5, 0)", "distance_to_the_next_valence_band_eV": 1.06}, "ground_state": {"method": "r²SCAN+rVV10", "program": "dft", "energy_above_hull_meV_per_atom": 148, "magnetic_order": "none"}, "notes_on_the_results": {"notes": ["Holes, whose edge lies at the zone-boundary point k = (0, 0.5, 0): 65 mₑ at 13° from c, 100 at 13° from the normal to the bc plane and 260 at 15° from b, with a harmonic mean of 100. Their density-of-states mass, with all bands and valleys, is 17.3 mₑ. At the edge's own wavevector, the next band lies 1.13 eV lower. Among the states within 0.1 eV of the edge, that vertical distance falls to about 1.06 eV.", "The remaining notes are on the crystal's structure and ground state.", "Its volume ends 8% smaller than in the measured structure from which it began. The calculation leaves out thermal and zero-point expansion."], "on_the_method": {"known_error": "We have no test on crystals of molecules or on bands as narrow as its electrons' and holes', whose masses depend strongly on the functional, and whose real carriers often hop as small polarons."}}, "run_times": {"this_property": ["r²SCAN+rVV10 single point with band energies, 4 runs (48 atoms, 18 k-points): from 14 s (bands at 51 k-points) to 43 s (bands at 320 k-points) on 16 vCPUs (AMD EPYC), summing to 2.1 min.", "BoltzTraP2, band interpolation and Boltzmann transport (48 atoms, 5 bands, 309 irreducible k-points): 3 s on 4 vCPUs (AMD EPYC).", "Together these used 34 vCPU-minutes."]}}